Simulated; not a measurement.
{"formula": "Ti2Ir5Si", "space_group": "Pbam", "property": "relaxed structure and formation energy", "method": {"name": "r²SCAN", "program": "our DFT code", "known_error": "On alloys and other crystals with few anions or none in our tests, it missed measured formation enthalpies by 0.05 eV per atom and volumes by 1.5% on average. Its competing phases and elements may have used any of our builds. Put on one zero, their energies agreed within 0.13 meV per atom in nine of ten, but about one magnetic run in fifty ended in another state."}, "notes": ["A learned potential took the relaxation's first steps, and DFT finished it. No distortion of lower symmetry was looked for, except any that an order of spins or orbitals brings, so the crystal may be unstable against one.", "The values with spin–orbit coupling rest on a further run, with no atom moved. All the others leave it out. In our tests on six compounds, our DFT code and VASP differed by 0.01 eV per atom on average in the coupling's effect on the formation energy.", "The hull is built from a list of measured and predicted phases of these elements, in the same method. Most of those were relaxed by a learned potential and then loosely by DFT, which in a few left the potential's cell as it was.", "In our tests the cohesive energies of 22 transition metals missed by 0.4 eV per atom on average, and a compound carries its elements' errors in proportion.", "The states at the Fermi level are averaged over about 0.1 eV.", "A label such as Ir1 counts that element's sites, in the structure's order.", "The formation energy is relative to ω-Ti (lower in r²SCAN than its usual form), fcc Ir and diamond Si.", "Our list of phases has no other structure of this formula, so none was compared."], "structure": {"cell": {"a": 5.402, "b": 10.617, "c": 3.911}, "sites": [["Ti", "4g", 0.1817, 0.14, 0], ["Ir", "2b", 0, 0, 0.5], ["Ir", "4g", 0.185, 0.3939, 0], ["Ir", "4h", 0.0638, 0.746, 0.5], ["Si", "2d", 0, 0.5, 0.5]], "relaxed_in": "r²SCAN", "before_relaxation": {"source": "a calculated one from the Alexandria database", "space_group": "Pbam", "cell": {"a": 5.438, "b": 10.687, "c": 3.936}, "sites": [["Ti", "4g", 0.1813, 0.1402, 0], ["Ir", "2b", 0, 0, 0.5], ["Ir", "4g", 0.1861, 0.3934, 0], ["Ir", "4h", 0.0638, 0.746, 0.5], ["Si", "2d", 0, 0.5, 0.5]]}}, "values": {"formation_energy_eV_per_atom": -0.914, "energy_above_hull_meV_per_atom": 0, "cohesive_energy_eV_per_atom": 7.12, "band_gap_eV": 0.0, "states_at_fermi_level_per_eV_per_atom": 0.27, "unenhanced_sommerfeld_coefficient_mJ_per_K2_per_mol_of_atoms": 0.63, "density_g_per_cm3": 16.07, "volume_Å3_per_atom": 14.02, "magnetic_order": "none", "formation_energy_with_spin_orbit_eV_per_atom": -0.893, "band_gap_with_spin_orbit_eV": 0.0, "states_at_fermi_level_with_spin_orbit_per_eV_per_atom": 0.29, "dimensions_of_bonding": 3, "is_polar": false, "nearest_neighbours_Å": {"Ir–Si": 2.47, "Ti–Ir": 2.64}, "neighbours": {"Ti": "10 Ir at 2.64 to 2.74 Å and 2 Si at 3.00 Å [cuboctahedron]", "Ir1": "4 Ti at 2.65 Å, 2 Si at 2.70 Å and 6 Ir (2 at 2.72 and 4 at 2.83 Å) [cuboctahedron]", "Ir2": "2 Si at 2.47 Å, 4 Ti (1 at 2.70, 2 at 2.71 and 1 at 2.74 Å) and 7 Ir at 2.80 to 3.01 Å", "Ir3": "1 Si at 2.63 Å, 4 Ti (2 at 2.64 and 2 at 2.65 Å) and 7 Ir at 2.70 to 2.85 Å [cuboctahedron]", "Si": "8 Ir (4 at 2.47, 2 at 2.63 and 2 at 2.70 Å) and 4 Ti at 3.00 Å [distorted cuboctahedron]"}, "shortest_distances_of_other_pairs_Å": {"Ti–Ti": 3.56, "Si–Si": 3.91}, "lowest_mixture_of_other_formulas": [{"formula": "TiIr3", "space_group": "Pm-3m", "share_of_atoms": 0.643, "formation_energy_eV_per_atom": -0.782, "structure_is_from": "the Materials Project"}, {"formula": "TiIrSi", "space_group": "Pnma", "share_of_atoms": 0.268, "formation_energy_eV_per_atom": -1.068, "structure_is_from": "the Materials Project"}, {"formula": "Ir3Si2", "space_group": "P-3m1", "share_of_atoms": 0.089, "formation_energy_eV_per_atom": -0.68, "structure_is_by_analogy": true}], "energy_above_that_mixture_meV_per_atom": -64}, "notes_on_the_results": {"notes": ["The relaxed crystal is itself among the listed phases, one from Alexandria.", "No lower state came from starting with parallel spins.", "Its electrons could fill whole bands, but these overlap the next by at least 1.01 eV."]}, "run_times": {"relaxation_and_ground_state": ["The learned potential PET-MAD, first guess at the structure, which DFT may not use (16 atoms): 10 s on 4 vCPUs (Intel Xeon).", "Our DFT code, r²SCAN single point, 2 runs (16 atoms): 17 s (140 k-points, light settings) and 22 s (48 k-points, spin-polarised) on 4 vCPUs (AMD EPYC).", "Our DFT code, r²SCAN single point, 3 runs (16 atoms): from 11 s (140 k-points, spin-polarised, light settings) to 14 s (420 k-points) on 16 vCPUs (AMD EPYC), summing to 36 s.", "Our DFT code, r²SCAN relaxation (16 atoms, 180 k-points, 6 steps): 21 s on 16 vCPUs (AMD EPYC).", "Our DFT code, r²SCAN single point with band energies (16 atoms, 192 k-points, bands at 202 k-points): 17 s on 16 vCPUs (AMD EPYC).", "Our DFT code, r²SCAN single point with density of states (16 atoms, 108 k-points, 864-point k-mesh for the density of states): 16 s on 16 vCPUs (AMD EPYC).", "Our DFT code, r²SCAN+SOC single point with density of states (16 atoms, 108 k-points, 864-point k-mesh for the density of states): 61 s on 16 vCPUs (AMD EPYC).", "Together these used 44 vCPU-minutes."]}}